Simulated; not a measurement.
{"formula": "KCaInCl4", "space_group": "I4mm", "property": "band gap", "method": {"name": "HSE06, without phonons or spin–orbit coupling, but for the values that name the coupling", "program": "dft"}, "notes": ["HSE06's band edges were sought on its k-mesh, at points where the ground state's bands lie at or near their edges, and where its own levels pointed to a narrower gap. So a place that symmetry doesn't fix is usually taken from those bands, and is only rough.", "Coordinates of k are in the reciprocal axes of the conventional cell."], "values": {"band_gap_eV": 4.38, "gap_type": "direct", "valence_top_at": "near k = (0.51, 0, 0.07)", "conduction_bottom_at": "near k = (0.51, 0, 0.07)", "least_direct_gap_eV": 4.38, "band_gap_with_spin_orbit_eV": 4.34}, "structure": {"cell": {"a": 5.256, "c": 15.754}, "sites": [["K", "2a", 0, 0, 0], ["Ca", "2a", 0, 0, 0.3617], ["In", "2a", 0, 0, 0.7127], ["Cl", "2a", 0, 0, 0.1925], ["Cl", "2a", 0, 0, 0.5393], ["Cl", "4b", 0, 0.5, 0.3767]], "relaxed_in": "r²SCAN+rVV10", "starting_structure": "a calculated one from the Alexandria database"}, "ground_state": {"method": "r²SCAN+rVV10", "program": "dft", "energy_above_hull_meV_per_atom": 81, "band_gap_eV": 3.78, "magnetic_order": "none"}, "notes_on_the_results": {"notes": ["The conduction bands are as low at the zone-boundary point k = (0.5, 0, 0.5), to within 0.01 eV.", "The gap with spin–orbit coupling is HSE06's, less the 0.04 eV that the coupling takes from the gap in r²SCAN on this structure."], "on_the_method": {"known_error": "In our tests on ten ionic halides to which it gave 4 to 6 eV, HSE06 was 1.1 to 2.6 eV narrower than the measured band gap."}}, "run_times": {"this_property": ["HSE06 single point with band energies (7 atoms, 32 k-points, bands at 3 k-points): 14 s on 16 vCPUs (Intel Xeon).", "r²SCAN single point, 2 runs (7 atoms): 6 s (36 k-points) and 12 s (200 k-points) on 4 vCPUs (Intel Xeon).", "r²SCAN single point with band energies, 3 runs (7 atoms, 36 k-points): from 13 s (bands at 23 k-points) to 21 s (bands at 56 k-points) on 4 vCPUs (Intel Xeon), summing to 47 s.", "r²SCAN+SOC single point with band energies (7 atoms, 36 k-points, with a search for the band edges over many further k-points): 30 s on 16 vCPUs (Intel Xeon).", "Together these used 16 vCPU-minutes.", "Of these, the runs added for a study of the band edges with spin–orbit coupling (methods run: r²SCAN, r²SCAN+SOC) used 12 vCPU-minutes.", "A calculation may also rest on runs that weren't added for it."]}}